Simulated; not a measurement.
{"formula": "Na2SrSnS4", "space_group": "R3c", "property": "effective masses", "method": {"name": "r²SCAN without spin–orbit coupling or phonons, as the bare bands' conductivity masses, averaged over each edge's carriers at 300 K", "program": "The DFT code and BoltzTraP2 26.3.1", "known_error": "We have no test on bands as narrow as its holes', whose masses depend strongly on the functional, and whose real carriers often hop as small polarons, while in our tests the electrons' masses of 12 semiconductors were 8% off HSE06's."}, "notes": ["A carrier's mass is the harmonic mean over directions.", "The distance to the next band is the least at one k-point, among the states within 0.1 eV of the edge.", "Coordinates of k are in the reciprocal axes of the conventional cell.", "The remaining notes are on the crystal's structure and ground state.", "The gap in r²SCAN is typically 20 to 30% too narrow, by our tests."], "values": {"electron_mass_mₑ": 0.46, "electron_masses_by_direction_mₑ": {"in the ab plane": 0.43, "along c": 0.52}, "electron_density_of_states_mass_mₑ": 0.43, "effective_density_of_conduction_states_at_300_K_per_cm3": 7.1e+18, "conduction_bottom_at": "Γ", "distance_to_the_next_conduction_band_eV": 0.45, "hole_mass_mₑ": 4.6, "hole_masses_by_direction_mₑ": {"in the ab plane": 5.2, "along c": 3.8}, "hole_density_of_states_mass_mₑ": 5.4, "effective_density_of_valence_states_at_300_K_per_cm3": 3.1e+20, "valence_top_at": "near k = (1, 0, 0.09)", "distance_to_the_next_valence_band_eV": 0.0}, "structure": {"cell": {"a": 23.924, "c": 7.146}, "sites": [["Na", "18b", 0.0041, 0.4636, 0], ["Na", "18b", 0.0682, 0.359, 0.8117], ["Sr", "18b", 0.1444, 0.011, 0.2661], ["Sn", "18b", 0.003, 0.191, 0.7658], ["S", "18b", 0.0039, 0.2589, 0.5167], ["S", "18b", 0.0088, 0.0999, 0.6562], ["S", "18b", 0.0786, 0.2557, 0.0003], ["S", "18b", 0.1882, 0.4269, 0.6158]], "relaxed_in": "r²SCAN", "starting_structure": "a measured one from the Crystallography Open Database"}, "ground_state": {"method": "r²SCAN", "program": "dft", "energy_above_hull_meV_per_atom": 19, "magnetic_order": "none"}, "run_times": {"this_property": ["r²SCAN single point with band energies, 6 runs (48 atoms, 8 k-points): from 26 s (bands at 12 k-points) to 7.6 min (bands at 320 k-points) on 16 vCPUs (AMD EPYC), summing to 23 min.", "r²SCAN single point with band energies (48 atoms, 8 k-points, bands at 1 k-point): 39 s on 4 vCPUs (AMD EPYC).", "BoltzTraP2, band interpolation and Boltzmann transport (48 atoms, 15 bands, 303 irreducible k-points): 7 s on 4 vCPUs (AMD EPYC).", "Together these used 6.1 vCPU-hours."]}}